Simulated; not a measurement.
{"formula": "BiS", "space_group": "Pnma", "property": "band gap", "method": {"name": "HSE06, without phonons or spin–orbit coupling, but for the values that name the coupling", "program": "dft", "known_error": "In our tests on 56 compounds of Tl, Pb or Bi, HSE06 without spin–orbit coupling missed the measured gap by 0.5 eV on average, and was usually too wide."}, "notes": ["HSE06's band edges were sought on its k-mesh, at points where the ground state's bands lie at or near their edges, and where its own levels pointed to a narrower gap. So a place that symmetry doesn't fix is usually taken from those bands, and is only rough.", "The change that spin–orbit coupling makes to the gap is from HSE06 made self-consistent with it.", "The gap with the coupling is the one to compare with measurement.", "In our tests on 16 gaps under 4 eV, HSE06 with the coupling was 0.2 eV narrower than measured on average, and it can be 1 eV narrower in an ionic crystal.", "Coordinates of k are in the reciprocal axes of the conventional cell."], "caution": "Some of these results are doubtful; see the notes after them.", "structure": {"cell": {"a": 7.146, "b": 7.852, "c": 7.847}, "sites": [["Bi", "4c", 0.0434, 0.25, 0.0623], ["Bi", "4c", 0.1515, 0.25, 0.6008], ["S", "8d", 0.2103, 0.0213, 0.8397]], "relaxed_in": "r²SCAN+rVV10", "starting_structure": "a calculated one from the Alexandria database"}, "values": {"band_gap_eV": 0.57, "gap_type": "indirect", "valence_top_at": "near k = (0, 0, 0.4)", "conduction_bottom_at": "near k = (0, 0.07, 0)", "least_direct_gap_eV": 0.9, "least_direct_gap_at": "near k = (0, 0.07, 0)", "band_gap_with_spin_orbit_eV": 0.22, "least_direct_gap_with_spin_orbit_eV": 0.36}, "ground_state": {"method": "r²SCAN+rVV10", "program": "dft", "energy_above_hull_meV_per_atom": 117, "band_gap_eV": 0.34, "band_gap_with_spin_orbit_eV": 0.0, "magnetic_order": "none"}, "notes_on_the_results": {"notes": ["In so narrow a gap the coupling may have inverted the bands, which this calculation doesn't check.", "The remaining notes are on the crystal's structure and ground state.", "Another structure of this formula, one built by analogy with a form of BiSe, in space group P-3m1, lies 77 meV per atom below the crystal."]}, "run_times": {"this_property": ["HSE06 single point with band energies, 2 runs (16 atoms): 43 s (36 k-points, bands at 9 k-points) and 47 s (3×3×3 k-mesh, bands at 10 k-points) on 16 vCPUs (Intel Xeon).", "HSE06+SOC single point with band energies, 3 runs (16 atoms, 3×3×3 k-mesh): from 6.0 min (bands at 3 k-points) to 11 min (bands at 12 k-points) on 16 vCPUs (Intel Xeon), summing to 23 min.", "Together these used 6.5 vCPU-hours."]}}